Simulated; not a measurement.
{"fragment": "SiH(CH3)2", "formula": "SiC2H7", "face": "Ru(0001)", "about": "Part of a network of reactions for the thermal atomic layer deposition of Ru on itself. The slab was cut from the crystal at rev-vdW-DF2's lattice (a = 2.711, c = 4.276 Å), and is 6.4 Å thick, with its lowest 50% of atoms held. In rev-vdW-DF2's tests of this slab with Cl, CO and an adatom, a finer k-mesh than the energies' moved an energy of adsorption by up to 0.01 eV (0.5%), a wider cell (where the site was the same) by 0.01 eV (0.6%), and more held layers by 0.07 eV (3.3%), where the percentages are of those energies' mean size.", "method": "Plane-wave PAW DFT. rev-vdW-DF2 made the structures and vibrations, from starts that learned potentials proposed, and r²SCAN+rVV10, optB88-vdW and RPBE are single points on those structures. optB88-vdW is close kin to rev-vdW-DF2, so their agreement shows little, and RPBE has no dispersion, so it binds large fragments too weakly. A star marks what is adsorbed. Each fragment is alone in its cell on a clean face, where a film that grows is crowded and rough. Energies are electronic, with no zero-point energy unless they say so. The slab is Ru64, with its lowest 32 atoms held, in a cell of 1.02 nm² by 25 Å, with a dipole correction. Its k-mesh is 2×2 shifted for structures and 3×3 shifted for energies, which are extrapolated from a Gaussian smearing of 0.2 eV. Each energy had a search for lower electronic states. rev-vdW-DF2's also tested for a magnet, and the other methods have spin only where it found one. Free molecules and solids were relaxed in rev-vdW-DF2 too, in cells and meshes of their own, and each method has one cutoff for them and the slab. Atoms count as bonded within 1.22 times the sum of their covalent radii plus 0.1 Å, and hollows of different stacking aren't told apart. Wavenumbers are with the slab held still, so by the reduced mass the stretch of a bond to one of its atoms is too low, by up to about half where that atom is much the lighter.", "search": "The learned potential PET-MAD relaxed 112 starts, which were made by docking it at random sites. It then tried 64 changes to the lowest. Another learned potential relaxed 144 more starts. DFT relaxed 4 of the proposed structures.", "known_errors": ["Against 9 binding energies of H, O and small molecules on Ru, Rh and Ir, derived from measurements, the mean absolute error was 0.33 eV (29% of the mean size) in rev-vdW-DF2, 0.49 (43%) in r²SCAN+rVV10, 0.33 (29%) in optB88-vdW and 0.29 (25%) in RPBE. In rev-vdW-DF2, all of them were too strong. RPBE's error is mostly that of NH₃ and two alkanes, which it binds too weakly or not at all. In rev-vdW-DF2, 7 differences between them of over 0.2 eV (0.61 on average) were 25% off, and 100% had the right sign. So rev-vdW-DF2 missed our pass mark (0.2 eV and 25%, with differences under 50% off and 85% right in sign). Trends between faces are barely tested. No measured case had a halogen, a precursor or a large ligand, or was on Mo or a compound.", "A random 75 early fragments were searched again, about three times as hard and from another seed. In rev-vdW-DF2 that found a state over 0.1 eV lower (3% of a mean formation energy) in 6 of them, by at most 0.8 eV. The larger ones among them had had about 50 to 65 starts on PET-MAD, where later ones have 112."], "formation_energy_eV": {"reaction": "2 CH4(g) + SiH4(g) → SiH(CH3)2* + 2.5 H2(g)", "rev-vdW-DF2": -1.59, "r²SCAN+rVV10": -1.89, "optB88-vdW": -1.45, "RPBE": -0.43, "range": "1.46 eV, 109% of their mean size (0.44 eV without RPBE)", "signs": "agree"}, "in_rev-vdW-DF2": {"bonded": "Si to 3 Ru; H to 1 Ru", "bonds_to_the_slab_Å": {"Si5–Ru(s)": [2.39, 2.45, 2.75], "H6–Ru(s)": [1.7]}, "own_bonds_Å": {"C1–Si5": 1.89, "Si5–H6": 1.8, "Si5–C7": 1.92}, "bader_charge_e": 0.21, "bader_charges_e": {"C1": -0.69, "Si5": 1.87, "C7": -0.72}, "work_function_eV": {"clean": 5.3, "with_it": 4.63}, "d_band_centre_of_the_bonded_atoms_when_clean_eV": -1.46, "largest_move_of_a_slab_atom_Å": 0.09, "wavenumbers_cm-1": "66 91 123 151 165 207 225 275 298 456 607 661 695 703 728 799 821 1220 1272 1295 1388 1397 1399 1694 2582 2928 2938 3008 3012 3020", "poses_and_their_eV_above_it_on_the_structures_mesh": [["Si to 3 Ru; H to 1 Ru", 0.0], ["Si to 3 Ru; H to 1 Ru", 0.02]], "structure_Å": "C1 0.00 0.00 3.50; H2 0.87 0.62 3.24; H3 -0.60 0.52 4.27; H4 0.37 -0.95 3.93; Si5 -1.04 -0.36 1.97; H6 -1.58 1.34 1.75; C7 -2.64 -1.15 2.66; H8 -3.46 -1.59 2.00; H9 -3.18 -0.40 3.27; H10 -2.34 -2.01 3.29; Ru(s) -2.80 -1.29 0.07; Ru(s) -0.03 -1.30 0.03; Ru(s) -1.43 1.13 0.07"}, "run_times": ["a search for a fragment's poses with the learned potential PET-MAD (74 atoms): 620 s on 16 vCPUs (Intel Xeon).", "relaxations with a learned potential, and not DFT (74 atoms): 24 s on one shared H100.", "rev-vdW-DF2 relaxation of a slab, 5 runs (64 to 74 atoms): 29 to 289 s each on 16 vCPUs (AMD EPYC, Intel Xeon).", "rev-vdW-DF2 single point on a slab, with a search for lower electronic states, 3 runs (64 to 74 atoms): 18 to 498 s each on 16 vCPUs (AMD EPYC).", "r²SCAN+rVV10 single point on a slab, with a search for lower electronic states, 2 runs (64 to 74 atoms): 115 to 451 s each on 16 vCPUs (AMD EPYC, Intel Xeon).", "optB88-vdW single point on a slab, with a search for lower electronic states, 2 runs (64 to 74 atoms): 35 to 66 s each on 16 vCPUs (AMD EPYC).", "RPBE single point on a slab, with a search for lower electronic states, 2 runs (64 to 74 atoms): 31 to 51 s each on 16 vCPUs (AMD EPYC).", "rev-vdW-DF2 force constants of an adsorbate by finite differences in the DFT code, 2 runs (74 atoms): 398 to 1,302 s each on 16 vCPUs (AMD EPYC, Intel Xeon)."]}